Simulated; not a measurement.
{"molecule": "RuCpH", "what": "How (cyclopentadienyl)hydridoruthenium ionises, takes up an electron and breaks into ions, in the gas", "formula": "C5H6Ru", "ligands": {"Cp": "cyclopentadienyl"}, "about": "Each species is calculated as one molecule in vacuum, in its lowest form found. Molecules are chosen to fill series, and some have never been made.", "series": ["The ions of MCpH, in the gas", "The ions of RuHX, in the gas", "The ions of RuCpX, in the gas", "The ions of RuCp₂₋ₙHₙ, in the gas", "The ions of RuCpH(CO)ₙ, in the gas", "Ions by the loss of Cp from MCpH, in the gas", "Ions by the loss of X from RuHX, in the gas", "Ions by the loss of Cp from RuCpX, in the gas", "Ions by the loss of Cp from RuCpH(CO)ₙ, in the gas", "Ions by the loss of H from MCpH, in the gas", "Ions by the loss of H from RuHX, in the gas", "Ions by the loss of X from RuCpX, in the gas", "Ions by the loss of H from RuCpH(CO)ₙ, in the gas"], "method": {"program": "PySCF 2.15.1, with density fitting. Our own code converges most of its orbitals, by direct minimisation, moves the atoms, and does some of its sums in a faster order.", "structures": "Relaxed in ωB97X-D3(BJ) and def2-TZVP (def2-SVP on C and H past 12 atoms), with core potentials beyond Kr, and with diffuse s and p functions for an anion. Differences of its forces gave the harmonic vibrations. Hirshfeld's charges and spins rest on spherical, spin-restricted Hartree–Fock atoms in their ground configurations, with fractional fillings.", "search": "A neutral's shapes, conformers and spins were searched with the learned potential OrbMol-v2, and then with DFT. Each ion was relaxed in its likely spins, first in def2-SVP, from the neutral's structure, from forms that the potential proposed and, with up to 8 atoms, from stretched and bent ones. It's the lowest form that any start reached, even if its bonds changed. Other isomers weren't searched for, and may lie lower.", "energies": "Differences of single points on those structures, with all electrons and scalar relativity (X2C), in x2c-TZVPPall with diffuse s, p and d functions (on H, x2c-TZVPall with a diffuse s). Each electronic state is the lowest found in ωB97X-D3(BJ), and the other methods start from it. Open shells are unrestricted, and so is a singlet where that was found to lower it. The main method is ωB97M-V, whose VV10 term is added after convergence, and B2GP-PLYP is a double hybrid. Each species has the spin that is lowest in ωB97M-V, unless all three other functionals put another lower. PBE0, and r²SCAN more so, tend to spread a hole or an extra electron too widely, which makes such ions too stable. An anion counts only if it holds its electron, in ωB97M-V and at its own structure, since the energy of one that doesn't depends on the basis.", "CCSD(T)": "On BHandHLYP's determinant of the same state, in x2c-QZVPPall with diffuse s to f functions (on H, x2c-TZVPPall with diffuse s and p). The empty orbitals are cut to the natural ones with fillings over about 10⁻⁴, and MP2 adds the rest. The valence is correlated, with the outer core of groups 1 to 12 and the filled d shell of groups 13 and 14. It isn't extrapolated to a complete basis.", "shared_terms": "Every method's value includes the same spin–orbit shift, from two-component X2C with Boettger's screening, in a split-valence basis, with 30% exact and 70% non-collinear Slater exchange, whose spin part is scaled where a transition metal's spin would otherwise change. In tests that scaling itself lowered a state by up to 0.14 eV (2% of an ionisation energy), and which states had it isn't recorded. The shift can also miss much of a degenerate level's lowering, which matters most in small radicals of heavy metals. Adiabatic values and thresholds are for 0 K, with the same unscaled zero-point energies. Vertical ones have none. An affinity is positive where the anion lies below the neutral.", "neutrals_whose_search_was_refined_in_PBE0-D3(BJ)_in_dft": ["RuCpH", "Cp", "RuCp"]}, "checks_against_measurements": ["On 24 measured vertical ionisation energies of transition metals' compounds (d⁰ and d¹⁰ halides and oxides, metallocenes and two carbonyls), ωB97M-V is off by a mean of 0.22 eV (2.3%), which passes the limit of 5% that was set beforehand, as do its trends. It had no case like this one, so this counts as unchecked.", "On 23 measured adiabatic ionisation energies of transition metals' compounds (small oxides, carbonyls, Cp compounds and three monofluorides), ωB97M-V is off by a mean of 0.22 eV (2.9%), which passes the limit of 5% that was set beforehand, as do its trends. It had no case like this one, so this counts as unchecked.", "On 36 measured adiabatic electron affinities of transition metals' compounds (mostly oxides and carbonyls, with only two halides), ωB97M-V is off by a mean of 0.20 eV (9.8%), which passes the limit of 12% that was set beforehand, as do its trends. It had no case like this one, so this counts as unchecked.", "On 14 measured vertical detachment energies (two thirds of them of metal halides' closed-shell anions), ωB97M-V is off by a mean of 0.13 eV (2.7%), but that is too few to judge. It gave no value for 1 more. Its mean signed error is -2.0%, and its largest is 0.22 eV. Its differences between related molecules are 17% off, and 5 of the 5 that are clearly not zero have the right sign. The other methods' mean errors are PBE0-D3(BJ) 11.1% on 14, r²SCAN-D4 15.0% on 14, B2GP-PLYP-D3(BJ) 5.4% on 14, CCSD(T) 1.2% on 14.", "On 16 measured thresholds of dissociative ionisation (of halomethanes, three hydrides and three carbonyls), ωB97M-V is off by a mean of 0.25 eV (2.1%), which passes the limit of 3% that was set beforehand, as do its trends. It had no case like this one, so this counts as unchecked.", "Vertical affinities and the other thresholds have no check of their own."], "check_of_the_search": "120 of these molecules, of up to 25 atoms, were drawn at random and calculated again from other starts, with twice the search. Of 63 main-group ones, 59 kept their ionisation energies and adiabatic affinity within 0.05 eV (about 0.5% of an ionisation energy), and in 1 a value changed by over 0.2 eV or only one search found the ion. Of 57 with a transition metal, 54 kept their ionisation energies and adiabatic affinity within 0.05 eV (about 0.5% of an ionisation energy), and in none a value changed by over 0.2 eV or only one search found the ion.", "check_in_a_second_code": "Psi4 1.11 repeated ωB97M-V's single points for 56 small molecules drawn at random, from its own first guess and with no search for the electronic state. Of 99 adiabatic ionisation energies and affinities, 88 agree within 0.02 eV (about 0.2% of an ionisation energy, or 1% of an affinity), and 9 differ by over 0.1 eV. In 8 of those Psi4's total energies are the higher, as they would be if it stopped in a higher state. The median difference is 0.3 meV. ", "doubts": ["Some of these results are doubtful; see the notes after them."], "ionisation": {"vertical_ionisation_energy": {"eV": {"ωB97M-V": 7.38, "PBE0-D3(BJ)": 7.3, "r²SCAN-D4": 7.27, "B2GP-PLYP-D3(BJ)": 7.44, "CCSD(T)": 7.49}, "agreement": "They agree on its sign, and span 0.22 eV (3% of ωB97M-V's).", "of_which_eV": {"spin–orbit": -0.01}}, "adiabatic_ionisation_energy": {"eV": {"ωB97M-V": 7.11, "PBE0-D3(BJ)": 7.04, "r²SCAN-D4": 7.0, "B2GP-PLYP-D3(BJ)": 7.15, "CCSD(T)": 7.21}, "agreement": "They agree on its sign, and span 0.21 eV (3% of ωB97M-V's).", "of_which_eV": {"zero-point": 0.04, "spin–orbit": 0.0}}, "the_ion's_relaxation_from_the_neutral's_structure_in_ωB97M-V_eV": -0.32, "the_orbital_that_is_emptied_in_ωB97M-V": {"percent_on": {"Ru 4d": 76, "C 2p": 14, "H 1s": 7}, "rms_radius_Å": 1.4, "without_that_electron_it_is_a": "doublet"}}, "attachment": {"vertical_electron_affinity": {"eV": {"ωB97M-V": 0.3, "PBE0-D3(BJ)": 0.4, "r²SCAN-D4": 0.51, "B2GP-PLYP-D3(BJ)": 0.39, "CCSD(T)": 0.47}, "agreement": "They agree on its sign, and span 0.21 eV (70% of ωB97M-V's).", "of_which_eV": {"spin–orbit": 0.01}}, "adiabatic_electron_affinity": {"of_which_eV": {"zero-point": 0.05, "spin–orbit": 0.05}}, "anion's_vertical_detachment_energy": {"eV": {"ωB97M-V": 0.71, "PBE0-D3(BJ)": 0.75, "r²SCAN-D4": 0.83, "B2GP-PLYP-D3(BJ)": 0.7, "CCSD(T)": 0.71}, "agreement": "They agree on its sign, and span 0.13 eV (18% of ωB97M-V's).", "of_which_eV": {"spin–orbit": 0.04}}, "the_ion's_relaxation_from_the_neutral's_structure_in_ωB97M-V_eV": -0.18, "the_extra_electron's_orbital_in_the_relaxed_anion_in_ωB97M-V": {"percent_on": {"Ru 4d": 65, "C 2p": 29, "beyond the free atoms' filled and partly filled shells": 6}, "rms_radius_Å": 1.8, "without_that_electron_it_is_a": "singlet"}}, "breaking": {"a_threshold_is": "The least energy that an electron has to bring, for two parts at rest in their lowest forms. An ion can appear later than that, since no barrier or rate of breaking is calculated, and attachment happens only at the molecule's resonances, which aren't calculated either. A negative threshold means that the step gives out energy. To break a bond into neutrals or an ion pair, an electron usually has to excite the molecule first, which can take several eV more than the energy given. Only the breaks that are listed were calculated, and another, such as one within a ligand or the loss of H2 or HX, may need less.", "breaks": [{"parts": [{"species": "RuH", "name": "ruthenium monohydride", "spins": {"RuH": "quartet", "RuH⁺": "quintet", "RuH⁻": "triplet"}, "in_ωB97M-V_eV": {"adiabatic ionisation energy": 8.23, "adiabatic electron affinity": 0.66}}, {"species": "Cp", "name": "cyclopentadienyl radical", "spins": {"Cp": "doublet", "Cp⁺": "triplet", "Cp⁻": "singlet"}, "in_ωB97M-V_eV": {"adiabatic ionisation energy": 8.32, "adiabatic electron affinity": 1.78}}], "thresholds": [{"bond dissociation energy at 0 K": "RuCpH → RuH + Cp", "eV": {"ωB97M-V": 3.75, "PBE0-D3(BJ)": 3.6, "r²SCAN-D4": 3.66, "B2GP-PLYP-D3(BJ)": 4.07, "CCSD(T)": 4.08}, "agreement": "They agree on its sign, and span 0.48 eV (13% of ωB97M-V's).", "of_which_eV": {"zero-point": -0.22, "spin–orbit": -0.02}}, {"dissociative ionisation": "e⁻ + RuCpH → RuH⁺ + Cp + 2 e⁻", "eV": {"ωB97M-V": 11.98, "PBE0-D3(BJ)": 11.87, "r²SCAN-D4": 11.99, "B2GP-PLYP-D3(BJ)": 12.27, "CCSD(T)": 12.23}, "agreement": "They agree on its sign, and span 0.40 eV (3% of ωB97M-V's).", "of_which_eV": {"zero-point": -0.22, "spin–orbit": -0.02}, "dissociation_energy_of_RuCpH⁺_into_these_in_ωB97M-V_eV": 4.87}, {"dissociative ionisation": "e⁻ + RuCpH → RuH + Cp⁺ + 2 e⁻", "eV": {"ωB97M-V": 12.07, "PBE0-D3(BJ)": 11.84, "r²SCAN-D4": 11.86, "B2GP-PLYP-D3(BJ)": 12.26, "CCSD(T)": 12.47}, "agreement": "They agree on its sign, and span 0.63 eV (5% of ωB97M-V's).", "of_which_eV": {"zero-point": -0.14, "spin–orbit": -0.02}, "dissociation_energy_of_RuCpH⁺_into_these_in_ωB97M-V_eV": 4.96}, {"dissociative attachment": "e⁻ + RuCpH → RuH⁻ + Cp", "eV": {"ωB97M-V": 3.09, "PBE0-D3(BJ)": 3.0, "r²SCAN-D4": 2.95, "B2GP-PLYP-D3(BJ)": 3.56, "CCSD(T)": 3.34}, "agreement": "They agree on its sign, and span 0.61 eV (20% of ωB97M-V's).", "of_which_eV": {"zero-point": -0.24, "spin–orbit": -0.02}, "dissociation_energy_of_RuCpH⁻_into_these_in_ωB97M-V_eV": 3.64}, {"dissociative attachment": "e⁻ + RuCpH → RuH + Cp⁻", "eV": {"ωB97M-V": 1.97, "PBE0-D3(BJ)": 1.87, "r²SCAN-D4": 1.97, "B2GP-PLYP-D3(BJ)": 2.24, "CCSD(T)": 2.27}, "agreement": "They agree on its sign, and span 0.40 eV (20% of ωB97M-V's).", "of_which_eV": {"zero-point": -0.22, "spin–orbit": -0.02}, "dissociation_energy_of_RuCpH⁻_into_these_in_ωB97M-V_eV": 2.52}, {"ion pair": "e⁻ + RuCpH → RuH⁺ + Cp⁻ + e⁻", "eV": {"ωB97M-V": 10.19, "PBE0-D3(BJ)": 10.13, "r²SCAN-D4": 10.3, "B2GP-PLYP-D3(BJ)": 10.43, "CCSD(T)": 10.42}, "agreement": "They agree on its sign, and span 0.30 eV (3% of ωB97M-V's).", "of_which_eV": {"zero-point": -0.22, "spin–orbit": -0.02}}]}, {"parts": [{"species": "RuCp", "name": "(cyclopentadienyl)ruthenium", "spins": {"RuCp": "doublet", "RuCp⁺": "singlet", "RuCp⁻": "quintet"}, "in_ωB97M-V_eV": {"adiabatic ionisation energy": 5.74, "adiabatic electron affinity": 0.48}}, {"species": "H", "name": "hydrogen atom", "spins": {"H": "doublet", "H⁺": "singlet", "H⁻": "singlet"}, "in_ωB97M-V_eV": {"adiabatic ionisation energy": 13.45, "adiabatic electron affinity": 0.76}}], "thresholds": [{"bond dissociation energy at 0 K": "RuCpH → RuCp + H", "eV": {"ωB97M-V": 3.16, "PBE0-D3(BJ)": 3.08, "r²SCAN-D4": 3.25, "B2GP-PLYP-D3(BJ)": 3.17, "CCSD(T)": 3.29}, "agreement": "They agree on its sign, and span 0.21 eV (7% of ωB97M-V's).", "of_which_eV": {"zero-point": -0.24, "spin–orbit": -0.02}}, {"dissociative ionisation": "e⁻ + RuCpH → RuCp⁺ + H + 2 e⁻", "eV": {"ωB97M-V": 8.9, "PBE0-D3(BJ)": 8.81, "r²SCAN-D4": 8.98, "B2GP-PLYP-D3(BJ)": 8.77, "CCSD(T)": 8.95}, "agreement": "They agree on its sign, and span 0.21 eV (2% of ωB97M-V's).", "of_which_eV": {"zero-point": -0.14, "spin–orbit": 0.0}, "dissociation_energy_of_RuCpH⁺_into_these_in_ωB97M-V_eV": 1.79}, {"dissociative ionisation": "e⁻ + RuCpH → RuCp + H⁺ + 2 e⁻", "eV": {"ωB97M-V": 16.61, "PBE0-D3(BJ)": 16.71, "r²SCAN-D4": 16.85, "B2GP-PLYP-D3(BJ)": 16.75, "CCSD(T)": 16.9}, "agreement": "They agree on its sign, and span 0.29 eV (2% of ωB97M-V's).", "of_which_eV": {"zero-point": -0.24, "spin–orbit": -0.02}, "dissociation_energy_of_RuCpH⁺_into_these_in_ωB97M-V_eV": 9.51}, {"dissociative attachment": "e⁻ + RuCpH → RuCp⁻ + H", "eV": {"ωB97M-V": 2.68, "PBE0-D3(BJ)": 2.53, "r²SCAN-D4": 2.55, "B2GP-PLYP-D3(BJ)": 2.78, "CCSD(T)": 2.75}, "agreement": "They agree on its sign, and span 0.25 eV (9% of ωB97M-V's).", "of_which_eV": {"zero-point": -0.26, "spin–orbit": -0.02}, "dissociation_energy_of_RuCpH⁻_into_these_in_ωB97M-V_eV": 3.24}, {"dissociative attachment": "e⁻ + RuCpH → RuCp + H⁻", "eV": {"ωB97M-V": 2.4, "PBE0-D3(BJ)": 2.49, "r²SCAN-D4": 2.57, "B2GP-PLYP-D3(BJ)": 2.66, "CCSD(T)": 2.57}, "agreement": "They agree on its sign, and span 0.26 eV (11% of ωB97M-V's).", "of_which_eV": {"zero-point": -0.24, "spin–orbit": -0.02}, "dissociation_energy_of_RuCpH⁻_into_these_in_ωB97M-V_eV": 2.95}, {"ion pair": "e⁻ + RuCpH → RuCp⁺ + H⁻ + e⁻", "eV": {"ωB97M-V": 8.13, "PBE0-D3(BJ)": 8.23, "r²SCAN-D4": 8.3, "B2GP-PLYP-D3(BJ)": 8.26, "CCSD(T)": 8.22}, "agreement": "They agree on its sign, and span 0.17 eV (2% of ωB97M-V's).", "of_which_eV": {"zero-point": -0.14, "spin–orbit": 0.0}}]}], "notes": ["In ωB97M-V the lowest dissociative ionisation here is e⁻ + RuCpH → RuCp⁺ + H + 2 e⁻, at 8.90 eV. It's the lowest in the other methods too.", "In ωB97M-V the lowest dissociative attachment here is e⁻ + RuCpH → RuH + Cp⁻, at 1.97 eV. It's the lowest in the other methods too."]}, "structures": [{"species": "RuCpH", "spin": "singlet", "in_ωB97X-D3(BJ)": {"parts": [{"part": "Ru", "count": 1, "Hirshfeld_charge_e": 0.34}, {"part": "Cp", "count": 1, "distances_Å": {"Ru–C": [2.075, 2.075, 2.121, 2.123, 2.215]}, "Hirshfeld_charge_e": -0.14}, {"part": "H", "count": 1, "distances_Å": {"Ru–H": 1.663}, "Hirshfeld_charge_e": -0.2}], "angles_degrees": {"Cp–Ru–H": [132]}, "zero_point_energy_eV": 2.478, "atoms_Å": "Ru 0.000 0.000 0.000; C -0.106 -1.134 1.734; C -0.031 -1.989 0.587; C 1.229 -1.728 -0.058; C 1.954 -0.771 0.704; C 1.110 -0.365 1.773; H -0.917 -1.076 2.443; H -0.774 -2.701 0.264; H 1.569 -2.194 -0.972; H 2.933 -0.379 0.476; H 1.342 0.396 2.504; H -1.613 0.258 -0.312"}}, {"species": "RuCpH⁺", "spin": "doublet", "⟨S²⟩_in_ωB97M-V": 0.76, "spins_relaxed": ["doublet", "quartet"], "starts_relaxed": {"by the learned potential": 28, "by DFT": 3}, "in_ωB97X-D3(BJ)": {"parts": [{"part": "Ru", "count": 1, "Hirshfeld_charge_e": 0.65, "Hirshfeld_spin": 0.82}, {"part": "Cp", "count": 1, "distances_Å": {"Ru–C": [2.094, 2.094, 2.173, 2.174, 2.291]}, "Hirshfeld_charge_e": 0.39, "Hirshfeld_spin": 0.11}, {"part": "H", "count": 1, "distances_Å": {"Ru–H": 1.586}, "Hirshfeld_charge_e": -0.05, "Hirshfeld_spin": 0.07}], "angles_degrees": {"Cp–Ru–H": [112]}, "zero_point_energy_eV": 2.52, "atoms_Å": "Ru 0.000 0.000 0.000; C -0.192 -1.184 1.717; C -0.116 -2.017 0.553; C 1.187 -1.821 -0.028; C 1.928 -0.944 0.801; C 1.066 -0.492 1.829; H -1.026 -1.100 2.396; H -0.882 -2.682 0.185; H 1.540 -2.284 -0.939; H 2.932 -0.588 0.612; H 1.310 0.238 2.588; H -1.581 -0.120 -0.018"}}, {"species": "RuCpH⁻", "spin": "doublet", "⟨S²⟩_in_ωB97M-V": 0.77, "spins_relaxed": ["doublet", "quartet"], "electronic_energies_of_other_low_spins_over_this_one_eV": {"quartet": {"ωB97M-V": 0.01, "PBE0-D3(BJ)": 0.03, "r²SCAN-D4": 0.04, "B2GP-PLYP-D3(BJ)": 0.14}}, "starts_relaxed": {"by the learned potential": 44, "by DFT": 4}, "in_ωB97X-D3(BJ)": {"parts": [{"part": "Ru", "count": 1, "Hirshfeld_charge_e": -0.04, "Hirshfeld_spin": 0.86}, {"part": "Cp", "count": 1, "distances_Å": {"Ru–C": [2.131, 2.135, 2.259, 2.26, 2.28]}, "Hirshfeld_charge_e": -0.69, "Hirshfeld_spin": 0.11}, {"part": "H", "count": 1, "distances_Å": {"Ru–H": 1.726}, "Hirshfeld_charge_e": -0.27, "Hirshfeld_spin": 0.02}], "angles_degrees": {"Cp–Ru–H": [139]}, "zero_point_energy_eV": 2.431, "atoms_Å": "Ru 0.000 0.000 0.000; C -0.476 2.080 -0.073; C -0.782 1.547 1.240; C -1.869 0.631 1.101; C -2.192 0.557 -0.289; C -1.375 1.483 -1.008; H 0.246 2.855 -0.289; H -0.326 1.856 2.170; H -2.352 0.082 1.897; H -2.958 -0.072 -0.723; H -1.423 1.683 -2.069; H 1.678 -0.181 0.362"}}], "notes_on_the_results": {"doubts": ["ωB97M-V is 0.41 eV from CCSD(T) for e⁻ + RuCpH → RuH + Cp⁺ + 2 e⁻, so the main value is unsure.", "CCSD(T) is unsure, since its triples move it by 0.87 eV for e⁻ + RuCpH → RuH⁺ + Cp + 2 e⁻ (and over 0.6 eV for 3 more thresholds).", "The quartet of RuCpH⁻ lies too close to its doublet to be sure of its spin.", "In the reference determinant of B2GP-PLYP-D3(BJ), RuCpH⁻ is a mixture of spins (⟨S²⟩ is 1.02, against 0.75 for a pure doublet), which makes B2GP-PLYP-D3(BJ) less sure.", "The methods disagree on the spin of RuH⁺: the triplet is lower in ωB97M-V, by up to 0.20 eV. The relaxed RuH⁺ is taken as the quintet in every method.", "In ωB97M-V, RuH⁻ is a mixture of spins (⟨S²⟩ is 2.32, against 2.00 for a pure triplet), and no energy is corrected for that.", "The methods disagree on the spin of RuCp⁻: the triplet is lower in B2GP-PLYP-D3(BJ), by up to 0.09 eV. The relaxed RuCp⁻ is taken as the quintet in every method.", "The methods disagree on the spin of RuCp⁻: in CCSD(T) the triplet, at the neutral's structure, is 0.06 eV below the relaxed quintet that is given, in electronic energy.", "In the reference determinant of B2GP-PLYP-D3(BJ), RuCpH⁻ at the neutral's structure is a mixture of spins (⟨S²⟩ is 0.92, against 0.75 for a pure doublet), which makes B2GP-PLYP-D3(BJ) less sure."]}, "run_times": ["ωB97X-D3(BJ) relaxations of a neutral species, with its vibrations, and its single points in four functionals and with spin–orbit coupling, and its ions at that structure, its Hartree–Fock orbitals and its dipole in small fields, in PySCF, 2 runs (11 to 12 atoms): 1,226 to 1,467 s each on 8 vCPUs (AMD EPYC).", "CCSD(T) in a quadruple-zeta basis, in PySCF, 12 runs (11 to 12 atoms): 321 to 4,949 s each on 16 vCPUs (AMD EPYC, Intel Xeon).", "search over the ions' shapes, conformers and spins, with the learned potential OrbMol-v2, 3 runs (10 to 12 atoms): 28 to 58 s each on 4 vCPUs (AMD EPYC, Intel Xeon).", "ωB97X-D3(BJ) relaxations of a cation, with its vibrations, and its single points in four functionals and with spin–orbit coupling, in PySCF, 2 runs (11 to 12 atoms): 508 to 778 s each on 8 vCPUs (AMD EPYC).", "ωB97X-D3(BJ) relaxations of an anion, with its vibrations, and its single points in four functionals and with spin–orbit coupling, in PySCF, 2 runs (11 to 12 atoms): 1,809 to 2,461 s each on 8 vCPUs (AMD EPYC).", "search over shapes, conformers and spins, with the learned potential OrbMol-v2 (2 atoms): 12 s on 4 vCPUs (AMD EPYC).", "ωB97X-D3(BJ) relaxations of a neutral species, with its vibrations, and its single points in four functionals and with spin–orbit coupling, and its ions at that structure, its Hartree–Fock orbitals and its dipole in small fields, in PySCF, 3 runs (1 to 10 atoms): 6 to 519 s each on 4 vCPUs (AMD EPYC).", "CCSD(T) in a quadruple-zeta basis, in PySCF, 6 runs (1 to 2 atoms): 4 to 128 s each on 4 vCPUs (AMD EPYC).", "ωB97X-D3(BJ) relaxations of a cation, with its vibrations, and its single points in four functionals and with spin–orbit coupling, in PySCF, 3 runs (1 to 10 atoms): 4 to 537 s each on 4 vCPUs (AMD EPYC).", "ωB97X-D3(BJ) relaxations of an anion, with its vibrations, and its single points in four functionals and with spin–orbit coupling, in PySCF, 3 runs (1 to 10 atoms): 4 to 441 s each on 4 vCPUs (AMD EPYC).", "CCSD(T) in a quadruple-zeta basis, in PySCF, 3 runs (10 atoms): 145 to 487 s each on 8 vCPUs (AMD EPYC, Intel Xeon)."]}